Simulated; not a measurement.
{"formula": "ScIrPtAl", "space_group": "F-43m", "property": "relaxed structure and formation energy", "method": {"name": "r²SCAN", "program": "our DFT code", "known_error": "On alloys and other crystals with few anions or none in our tests, it missed measured formation enthalpies by 0.05 eV per atom and volumes by 1.5% on average. Its competing phases and elements may have used any of our builds. Put on one zero, their energies agreed within 0.13 meV per atom in nine of ten, but about one magnetic run in fifty ended in another state."}, "notes": ["A learned potential took the relaxation's first steps, and DFT finished it. No distortion of lower symmetry was looked for, except any that an order of spins or orbitals brings, so the crystal may be unstable against one.", "The values with spin–orbit coupling rest on a further run, with no atom moved. All the others leave it out. In our tests on six compounds, our DFT code and VASP differed by 0.01 eV per atom on average in the coupling's effect on the formation energy.", "The hull is built from a list of measured and predicted phases of these elements, in the same method. Most of those were relaxed by a learned potential and then loosely by DFT, which in a few left the potential's cell as it was.", "In our tests the cohesive energies of 22 transition metals missed by 0.4 eV per atom on average, and a compound carries its elements' errors in proportion.", "The states at the Fermi level are averaged over about 0.1 eV.", "The formation energy is relative to hcp Sc (ferromagnetic in r²SCAN, unlike the real metal; the moments lower that metal by about 40 meV per Sc atom), fcc Ir, fcc Pt and fcc Al.", "Our list of phases has no other structure of this formula, so none was compared."], "values": {"formation_energy_eV_per_atom": -1.077, "energy_above_hull_meV_per_atom": 102, "cohesive_energy_eV_per_atom": 6.18, "band_gap_eV": 0.0, "states_at_fermi_level_per_eV_per_atom": 0.54, "unenhanced_sommerfeld_coefficient_mJ_per_K2_per_mol_of_atoms": 1.26, "density_g_per_cm3": 12.32, "volume_Å3_per_atom": 15.47, "magnetic_order": "none", "formation_energy_with_spin_orbit_eV_per_atom": -1.05, "band_gap_with_spin_orbit_eV": 0.0, "states_at_fermi_level_with_spin_orbit_per_eV_per_atom": 0.58, "dimensions_of_bonding": 3, "is_polar": false, "nearest_neighbours_Å": {"Ir–Al": 2.72, "Sc–Ir": 2.72, "Sc–Pt": 2.72}, "neighbours": {"Sc": "4 Ir at 2.72 Å, 4 Pt at 2.72 Å and 6 Al at 3.14 Å", "Ir": "4 Sc at 2.72 Å, 4 Al at 2.72 Å and 6 Pt at 3.14 Å", "Pt": "4 Sc at 2.72 Å, 4 Al at 2.72 Å and 6 Ir at 3.14 Å", "Al": "4 Ir at 2.72 Å, 4 Pt at 2.72 Å and 6 Sc at 3.14 Å"}, "lowest_mixture_of_other_formulas": [{"formula": "ScIr4Al3", "space_group": "P4/mmm", "share_of_atoms": 0.5, "formation_energy_eV_per_atom": -1.067, "structure_is_from": "Alexandria"}, {"formula": "ScPt", "space_group": "Cmcm", "share_of_atoms": 0.312, "formation_energy_eV_per_atom": -1.32, "structure_is_from": "OQMD"}, {"formula": "ScPt3Al2", "space_group": "P6_3/mmc", "share_of_atoms": 0.188, "formation_energy_eV_per_atom": -1.243, "structure_is_by_analogy": true}], "energy_above_that_mixture_meV_per_atom": 102}, "structure": {"cell": {"a": 6.279}, "sites": [["Sc", "4a", 0, 0, 0], ["Ir", "4c", 0.25, 0.25, 0.25], ["Pt", "4d", 0.75, 0.75, 0.75], ["Al", "4b", 0.5, 0.5, 0.5]], "relaxed_in": "r²SCAN", "before_relaxation": {"source": "a calculated one from the Alexandria database", "space_group": "F-43m", "cell": {"a": 6.32}, "sites": [["Sc", "4a", 0, 0, 0], ["Ir", "4c", 0.25, 0.25, 0.25], ["Pt", "4d", 0.75, 0.75, 0.75], ["Al", "4b", 0.5, 0.5, 0.5]]}}, "notes_on_the_results": {"notes": ["The ScPt in the mixture lies 15 meV per atom below a measured form, which is in space group Pm-3m (COD 1523662).", "No lower state came from starting with parallel or opposed spins."]}, "run_times": {"relaxation_and_ground_state": ["The learned potential PET-MAD, first guess at the structure, which DFT may not use (4 atoms): 16 s on 4 vCPUs (AMD EPYC).", "Our DFT code, r²SCAN single point, 7 runs: from 5 s (4 atoms, 8×8×8 k-mesh, light settings) to 22 s (8 atoms, 256 k-points, spin-polarised, light settings) on 4 vCPUs (Intel Xeon), summing to 80 s.", "Our DFT code, r²SCAN relaxation, 2 runs (4 atoms, 4 steps): 8 s (9×9×9 k-mesh) and 17 s (15×15×15 k-mesh) on 4 vCPUs (Intel Xeon).", "Our DFT code, r²SCAN single point with band energies (4 atoms, 9×9×9 k-mesh, bands at 132 k-points): 11 s on 4 vCPUs (Intel Xeon).", "Our DFT code, r²SCAN single point with density of states (4 atoms, 13×13×13 k-mesh): 16 s on 4 vCPUs (Intel Xeon).", "Our DFT code, r²SCAN+SOC single point with density of states (4 atoms, 13×13×13 k-mesh): 13 s on 16 vCPUs (Intel Xeon).", "Together these used 13 vCPU-minutes."]}}